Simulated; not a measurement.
{"formula": "Ca5Ge2P6", "space_group": "Pbam", "property": "relaxed structure and formation energy", "method": {"name": "r²SCAN", "program": "dft", "known_error": "On compounds other than oxides and halides in our tests, it missed measured formation enthalpies by 0.06 eV per atom and volumes by 1.6% on average. Its competing phases and elements may have used any of our builds. Put on one zero, their energies agreed within 0.13 meV per atom in nine of ten, but about one magnetic run in fifty ended in another state."}, "notes": ["A learned potential took the relaxation's first steps, and DFT finished it. No distortion of lower symmetry was looked for, except any that an order of spins or orbitals brings, so the crystal may be unstable against one.", "The hull is built from a list of measured and predicted phases of these elements, in the same method. Most of those were relaxed by a learned potential and then loosely by DFT, which in a few left the potential's cell as it was.", "A label such as Ca1 counts that element's sites, in the structure's order.", "The formation energy is relative to fcc Ca, diamond Ge and black P (measured enthalpies usually start from red P or else from white P, which lies higher).", "Our list of phases has no other structure of this formula, so none was compared."], "caution": "Some of these results are doubtful; see the notes after them.", "values": {"formation_energy_eV_per_atom": -0.999, "energy_above_hull_meV_per_atom": 49, "cohesive_energy_eV_per_atom": 3.96, "band_gap_eV": 0.1, "gap_is_direct": false, "least_direct_gap_eV": 0.24, "density_g_per_cm3": 3.03, "volume_Å3_per_atom": 22.37, "magnetic_order": "none", "dimensions_of_bonding": 3, "is_polar": false, "nearest_neighbours_Å": {"Ge–P": 2.31, "Ca–P": 2.86}, "neighbours": {"Ca1": "6 P (4 at 2.95 and 2 at 3.09 Å) [CaP₆ octahedron, angles 83 to 97°]", "Ca2": "6 P at 2.86 to 2.96 Å [CaP₆ octahedron, angles 83 to 96°]", "Ca3": "7 P at 2.92 to 3.18 Å", "Ge": "4 P (1 at 2.31, 1 at 2.39 and 2 at 2.45 Å) [GeP₄ tetrahedron, angles 101 to 113°]", "P1": "2 Ge at 2.45 Å (106° apart) and 4 Ca at 2.91 to 3.09 Å", "P2 and P3": "1 Ge at 2.31 to 2.39 Å and 6 Ca at 2.86 to 3.18 Å"}, "shortest_distances_of_other_pairs_Å": {"Ca–Ge": 3.4, "Ca–Ca": 3.46, "Ge–Ge": 3.9}, "lowest_mixture_of_other_formulas": [{"formula": "Ca3Ge2P4", "space_group": "P2_1/c", "share_of_atoms": 0.692, "formation_energy_eV_per_atom": -0.944, "structure_is_from": "the Materials Project"}, {"formula": "CaP", "space_group": "P-62m", "share_of_atoms": 0.308, "formation_energy_eV_per_atom": -1.283, "structure_is_from": "the Materials Project"}], "energy_above_that_mixture_meV_per_atom": 49}, "structure": {"cell": {"a": 10.996, "b": 13.564, "c": 3.9}, "sites": [["Ca", "2a", 0, 0, 0], ["Ca", "4g", 0.071, 0.2481, 0], ["Ca", "4g", 0.161, 0.5073, 0], ["Ge", "4h", 0.1784, 0.7175, 0.5], ["P", "4g", 0.1821, 0.8263, 0], ["P", "4h", 0.0123, 0.6134, 0.5], ["P", "4h", 0.1587, 0.101, 0.5]], "relaxed_in": "r²SCAN", "before_relaxation": {"source": "a calculated one from the Alexandria database", "space_group": "Pbam", "cell": {"a": 11.04, "b": 13.573, "c": 3.925}, "sites": [["Ca", "2a", 0, 0, 0], ["Ca", "4g", 0.0707, 0.2501, 0], ["Ca", "4g", 0.1638, 0.508, 0], ["Ge", "4h", 0.1781, 0.7188, 0.5], ["P", "4g", 0.1815, 0.828, 0], ["P", "4h", 0.0132, 0.6094, 0.5], ["P", "4h", 0.1569, 0.1024, 0.5]]}}, "notes_on_the_results": {"notes": ["With a gap as narrow as this crystal's, r²SCAN can put the wrong valley lowest, as it does in Ge.", "Through its 6 P, Ca1 shares faces with 4 Ca, edges with 2 Ca, and corners with 10 Ca (Ca–P–Ca 124 to 152°) and 8 Ge. Through its 6 P, Ca2 shares faces with 2 Ca, edges with 4 Ca and 4 Ge, and corners with 12 Ca (Ca–P–Ca 124 to 163°). Through its 7 P, Ca3 shares faces with 5 Ca, edges with 4 Ca and 2 Ge, and corners with 9 Ca and 4 Ge. Through its 4 P, Ge shares edges with 6 Ca, and corners with 8 Ca and 2 Ge (Ge–P–Ge 106°).", "No moments survive from a start with parallel spins.", "The band gap is indirect, from the zone-boundary point k = (0.5, 0.5, 0) to Γ. The least direct gap lies at a point near k = (0.11, 0, 0). Here k is in the reciprocal axes of the conventional cell.", "In r²SCAN, a gap as narrow as this crystal's is often half the real one, or less."]}, "run_times": {"relaxation_and_ground_state": ["The learned potential PET-MAD, first guess at the structure, which DFT may not use (26 atoms): 16 s on 4 vCPUs (AMD EPYC).", "r²SCAN single point, 3 runs (26 atoms): from 16 s (24 k-points, light settings) to 31 s (20 k-points, spin-polarised) on 4 vCPUs (AMD EPYC), summing to 70 s.", "r²SCAN single point (26 atoms, 84 k-points): 15 s on 16 vCPUs (AMD EPYC).", "r²SCAN relaxation (26 atoms, 40 k-points, 7 steps): 24 s on 16 vCPUs (AMD EPYC).", "r²SCAN single point with band energies, 3 runs (26 atoms, 48 k-points): from 13 s (bands at 7 k-points) to 29 s (bands at 79 k-points) on 16 vCPUs (AMD EPYC), summing to 56 s.", "Together these used 31 vCPU-minutes."]}}